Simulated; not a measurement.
{"formula": "Ca2ZrTaN4", "space_group": "P2/m", "property": "relaxed structure and formation energy", "method": {"name": "r²SCAN", "program": "dft", "known_error": "On compounds other than oxides and halides in our tests, it missed measured formation enthalpies by 0.06 eV per atom and volumes by 1.6% on average. Its competing phases and elements may have used any of our builds. Put on one zero, their energies agreed within 0.13 meV per atom in nine of ten, but about one magnetic run in fifty ended in another state."}, "notes": ["A learned potential took the relaxation's first steps, and DFT finished it. No distortion of lower symmetry was looked for, except any that an order of spins or orbitals brings, so the crystal may be unstable against one.", "The values with spin–orbit coupling rest on a further run, with no atom moved. All the others leave it out.", "The hull is built from a list of measured and predicted phases of these elements, in the same method. Most of those were relaxed by a learned potential and then loosely by DFT, which in a few left the potential's cell as it was.", "In our tests the cohesive energies of 22 transition metals missed by 0.4 eV per atom on average, and a compound carries its elements' errors in proportion.", "The states at the Fermi level are averaged over about 0.1 eV.", "A label such as Ca1 counts that element's sites, in the structure's order.", "Through its 6 N, Ca1 shares edges with 6 Ca, 4 Zr and 2 Ta, and corners with 6 Ta. Through its 6 N, Ca2 shares edges with 6 Ca, 2 Zr and 4 Ta, and corners with 6 Zr. Through its 6 N, Zr shares edges with 6 Ca, 2 Zr and 4 Ta, and corners with 6 Ca. Through its 6 N, Ta shares edges with 6 Ca, 4 Zr and 2 Ta, and corners with 6 Ca.", "The formation energy is relative to fcc Ca, ω-Zr (lower in r²SCAN than its usual form), bcc Ta and N₂ molecules.", "Our list of phases has no other structure of this formula, so none was compared."], "values": {"formation_energy_eV_per_atom": -1.609, "energy_above_hull_meV_per_atom": 7, "cohesive_energy_eV_per_atom": 6.23, "band_gap_eV": 0.0, "states_at_fermi_level_per_eV_per_atom": 0.2, "unenhanced_sommerfeld_coefficient_mJ_per_K2_per_mol_of_atoms": 0.46, "density_g_per_cm3": 6.73, "volume_Å3_per_atom": 12.59, "magnetic_order": "none", "formation_energy_with_spin_orbit_eV_per_atom": -1.607, "band_gap_with_spin_orbit_eV": 0.0, "states_at_fermi_level_with_spin_orbit_per_eV_per_atom": 0.2, "dimensions_of_bonding": 3, "is_polar": false, "nearest_neighbours_Å": {"Ta–N": 2.16, "Zr–N": 2.24, "Ca–N": 2.42}, "neighbours": {"Ca1": "6 N (4 at 2.48 and 2 at 2.50 Å) [CaN₆ octahedron, angles 81 to 99°]", "Ca2": "6 N (2 at 2.42 and 4 at 2.43 Å) [CaN₆ octahedron, angles 81 to 99°]", "Zr": "6 N (4 at 2.24 and 2 at 2.25 Å), 2 Zr at 3.23 Å and 4 Ta at 3.24 Å [ZrN₆ octahedron, angles 84 to 96°]", "Ta": "6 N (2 at 2.16 and 4 at 2.19 Å), 2 Ta at 3.23 Å and 4 Zr at 3.24 Å [TaN₆ octahedron, angles 85 to 95°]", "N1": "1 Ta at 2.16 Å, 2 Zr at 2.24 Å and 3 Ca (2 at 2.43 and 1 at 2.50 Å)", "N2": "2 Ta at 2.19 Å, 1 Zr at 2.25 Å and 3 Ca (1 at 2.42 and 2 at 2.48 Å)"}, "shortest_distances_of_other_pairs_Å": {"Ca–Ca": 3.23, "Ca–Zr": 3.35, "Ca–Ta": 3.35}, "lowest_mixture_of_other_formulas": [{"formula": "Ca3Zr2TaN6", "space_group": "C2/m", "share_of_atoms": 0.75, "formation_energy_eV_per_atom": -1.672, "structure_is_from": "Alexandria"}, {"formula": "Ca2TaN3", "space_group": "Cmc2_1", "share_of_atoms": 0.188, "formation_energy_eV_per_atom": -1.48, "structure_is_by_analogy": true}, {"formula": "TaN", "space_group": "P-62m", "share_of_atoms": 0.062, "formation_energy_eV_per_atom": -1.359, "structure_is_from": "the Materials Project"}], "energy_above_that_mixture_meV_per_atom": 7}, "structure": {"cell": {"a": 5.605, "b": 3.232, "c": 5.862, "beta": 108.49}, "sites": [["Ca", "1a", 0, 0, 0], ["Ca", "1e", 0.5, 0.5, 0], ["Zr", "1f", 0, 0.5, 0.5], ["Ta", "1g", 0.5, 0, 0.5], ["N", "2m", 0.2491, 0, 0.713], ["N", "2n", 0.2716, 0.5, 0.2877]], "relaxed_in": "r²SCAN", "before_relaxation": {"source": "a calculated one from the Alexandria database", "space_group": "P2/m", "cell": {"a": 5.64, "b": 3.25, "c": 5.895, "beta": 108.5}, "sites": [["Ca", "1a", 0, 0, 0], ["Ca", "1e", 0.5, 0.5, 0], ["Zr", "1f", 0, 0.5, 0.5], ["Ta", "1g", 0.5, 0, 0.5], ["N", "2m", 0.2499, 0, 0.7142], ["N", "2n", 0.2726, 0.5, 0.2871]]}}, "notes_on_the_results": {"notes": ["No lower state came from starting with parallel or opposed spins."]}, "run_times": {"relaxation_and_ground_state": ["The learned potential PET-MAD, first guess at the structure, which DFT may not use (8 atoms): 12 s on 4 vCPUs (AMD EPYC).", "r²SCAN single point, 7 runs (8 atoms): from 9 s (100 k-points, spin-polarised) to 15 s (320 k-points, spin-polarised, light settings) on 4 vCPUs (AMD EPYC), summing to 83 s.", "r²SCAN single point, 5 runs: from 9 s (8 atoms, 896 k-points) to 14 s (16 atoms, 168 k-points, spin-polarised, light settings) on 16 vCPUs (AMD EPYC), summing to 57 s.", "r²SCAN relaxation, 2 runs (8 atoms, 5 steps): 10 s (384 k-points) and 12 s (896 k-points) on 16 vCPUs (AMD EPYC).", "r²SCAN single point with band energies (8 atoms, 420 k-points, bands at 540 k-points): 9 s on 16 vCPUs (AMD EPYC).", "r²SCAN single point with density of states (8 atoms, 225 k-points, 1,800-point k-mesh for the density of states): 12 s on 16 vCPUs (AMD EPYC).", "r²SCAN+SOC single point with density of states (8 atoms, 225 k-points, 1,800-point k-mesh for the density of states): 46 s on 16 vCPUs (AMD EPYC).", "Together these used 45 vCPU-minutes."]}}